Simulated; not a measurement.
{"formula": "Tl3Sn2TaS6", "space_group": "C2/m", "property": "electric field gradients and quadrupole couplings", "method": {"name": "r²SCAN+rVV10", "program": "dft", "known_error": "In our tests on 74 crystals, 83 quadrupole couplings of various elements lay typically 10% from the measured ones, and within 25% four times in five, though small ones can be far off."}, "notes": ["The gradients are for atoms at rest. Vzz is the tensor's principal value of largest size. A coupling is the size of eQVzz/h, for the isotope's tabulated quadrupole moment Q (Stone, IAEA, INDC(NDS)-0833, 2021). A site's number counts its element's sites in the structure's order.", "Spin–orbit coupling is left out, which can move the gradients at and beside Tl, Sn and Ta. In our tests it moved some heavy elements' by next to nothing, and Bi's in Bi₂Se₃ by over half.", "We haven't compared a gradient at Tl1 and Tl2 with measurement, so the known error doesn't cover it.", "The remaining notes are on the crystal's structure and ground state.", "Without spin–orbit coupling, a narrow gap in r²SCAN+rVV10 of a compound of Sb, Te, Hg or Tl can be too wide as well as too narrow.", "With spin–orbit coupling a gap in r²SCAN+rVV10 is usually too narrow, so it needn't be nearer the real one than the gap without."], "caution": "Some of these results are doubtful; see the notes after them.", "values": {"sites": {"Tl1": {"Vzz_1e21_V_per_m2": 12.3, "asymmetry": 0.8}, "Tl2": {"Vzz_1e21_V_per_m2": -7.86, "asymmetry": 0.04}, "Sn": {"Vzz_1e21_V_per_m2": -1.49, "asymmetry": 0.95}, "Ta": {"Vzz_1e21_V_per_m2": 6.6, "asymmetry": 0.51, "isotope": "181Ta", "quadrupole_coupling_size_MHz": 506, "highest_NQR_line_MHz": 106}, "S1": {"Vzz_1e21_V_per_m2": -2.41, "asymmetry": 0.59, "Vzz_axis": "towards a neighbouring Ta", "isotope": "33S", "quadrupole_coupling_size_MHz": 4.05, "highest_NQR_line_MHz": 2.14}, "S2": {"Vzz_1e21_V_per_m2": -3.61, "asymmetry": 0.01, "Vzz_axis": "at 16° to its shortest bond (to Ta)", "isotope": "33S", "quadrupole_coupling_size_MHz": 6.05, "highest_NQR_line_MHz": 3.03}}}, "structure": {"cell": {"a": 6.945, "b": 11.868, "c": 7.482, "beta": 107.31}, "sites": [["Tl", "2a", 0, 0, 0], ["Tl", "4g", 0, 0.328, 0], ["Sn", "4h", 0, 0.1667, 0.5], ["Ta", "2d", 0, 0.5, 0.5], ["S", "4i", 0.2734, 0, 0.7044], ["S", "8j", 0.2123, 0.3513, 0.6927]], "relaxed_in": "r²SCAN+rVV10", "starting_structure": "a calculated one from the Alexandria database"}, "ground_state": {"method": "r²SCAN+rVV10", "program": "dft", "energy_above_hull_meV_per_atom": 9, "magnetic_order": "none"}, "notes_on_the_results": {"notes": ["By Löwdin's projections, S1's p orbital along the axis of Vzz holds 1.58 electrons, and the two across it 1.52 each on average; S2's p orbital along the axis of Vzz holds 1.59 electrons, and the two across it 1.51 each on average. These counts move charge from anions to cations, so they compare only between sites with like neighbours, and to about 0.03 electron. In our tests an imbalance of under 0.2 electron followed the gradient poorly.", "Where the asymmetry is near 1, Vzz's sign and axis say little."]}, "run_times": {"this_property": ["r²SCAN+rVV10 single point with electric field gradients (12 atoms, 160 k-points): 16 s on 16 vCPUs (Intel Xeon).", "r²SCAN+rVV10 single point (12 atoms, 160 k-points): 18 s on 16 vCPUs (Intel Xeon).", "Together these used 9.1 vCPU-minutes."]}}